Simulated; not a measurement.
{"formula": "CaMgMnF6", "space_group": "P-31c", "property": "altermagnetism and spin splitting", "method": {"name": "r²SCAN+U (U = 1.7 eV on Mn)", "program": "dft", "known_error": "Its classing of a given order agreed with a second analysis for all 137 antiferromagnets in our tests, and r²SCAN overstated the largest splitting by 40% in the one metal that we set against photoemission (Yang et al., arXiv:2405.12575)."}, "notes": ["These values belong to the calculated collinear order, which may well not be the real one, and another order would have others.", "In the calculated order, spins are opposed in all of the Mn–Mn pairs at 4.44 Å and in none at 5.47 Å. The real crystal's pattern can be another.", "The remaining notes are on the crystal's structure and ground state.", "In our tests on five chlorides and bromides, the gap in r²SCAN with a U was up to 1.5 eV too narrow. We have tested no fluoride, whose gap may be several eV too narrow.", "r²SCAN+U can choose the wrong magnetic order, or give one to a crystal that really has none."], "caution": "Some of these results are doubtful; see the notes after them.", "structure": {"cell": {"a": 5.465, "c": 8.875}, "sites": [["Ca", "2c", "1/3", "2/3", 0.25], ["Mg", "2d", "2/3", "1/3", 0.25], ["Mn", "2b", 0, 0, 0], ["F", "12i", 0.0364, 0.3509, 0.6285]], "relaxed_in": "r²SCAN+U (U = 1.7 eV on Mn)", "starting_structure": "a calculated one from the Alexandria database"}, "values": {"is_altermagnet": true, "largest_spin_moment_within_a_sphere_μB": 4.32, "wave_type": "g", "mean_splitting_in_the_top_1_eV_of_filled_states_eV": 0.001, "mean_splitting_in_the_bottom_1_eV_of_empty_states_eV": 0.002, "largest_splitting_in_those_filled_states_eV": 0.006, "is_clearly_below_other_sorts_of_order": false, "best_other_order_less_best_altermagnet_meV_per_magnetic_atom": 0.1}, "ground_state": {"method": "r²SCAN+U", "program": "dft", "energy_above_hull_meV_per_atom": 75, "magnetic_order": "antiferromagnetic", "kind_of_order_is_decided_in_this_method": false}, "notes_on_the_results": {"notes": ["It is an altermagnet, of g-wave type. No translation or inversion takes one spin's atoms to the other's, but a twofold rotation does. So the two spins' bands are split, with a sign that changes across four surfaces through Γ. Of the orders that were searched, the best that isn't an altermagnet lies within 0.5 meV per Mn of it, which is too close to rank. That compares the best order of each sort on the structure and k-points of the search's rougher runs, and so leaves out what each gains by relaxing. An order that alternates from cell to cell is no altermagnet. For each of the 3 distinct ways to double the cell, the one that is most like this order was also run, with no atom moved from this order's own relaxed structure. The lowest of those, which alternates across the (001) planes, lies within 0.5 meV per Mn of it, which is too close to rank. The energy that is given for the best other order counts the lowest of the doubled cells too.", "The splittings leave out spin–orbit coupling, and are between each band and the same band of the other spin at its k-point. A mean splitting is over a mesh of 1,009 k-points that is skewed to keep off the planes where symmetry allows no splitting. The largest splitting found in the top 1 eV of the filled states is 0.006 eV, between −0.01 and 0.00 eV from the valence top, at a point near k = (0.37, −0.09, 0.19). Bands are paired in order of energy, which understates a splitting where they cross. Here k is in the reciprocal axes of the conventional cell.", "The remaining notes are on the crystal's structure and ground state.", "The magnetic order is undecided, since the lowest states are too close to rank with confidence.", "The gap depends on the order: in r²SCAN+U and on the same k-points, another state, with a net moment of 5.0 μB per formula unit, has a gap that is 0.34 eV narrower."]}, "run_times": {"this_property": ["r²SCAN+U single point with band energies, 2 runs (18 atoms, 245 k-points, bands at 252 k-points, spin-polarised): 31 to 36 s each on 16 vCPUs (AMD EPYC).", "r²SCAN+U single point, 4 runs (spin-polarised): from 8 s (18 atoms, 96 k-points) to 32 s (36 atoms, 48 k-points) on 16 vCPUs (AMD EPYC), summing to 78 s.", "Together these used 39 vCPU-minutes."]}}